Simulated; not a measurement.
{"formula": "Sr6Rh5O15", "space_group": "R32", "property": "a calculation that gave no result", "of": {"calculation": "a slab", "settings": {"faces": 3, "most_electrons": 3000, "hybrid_electrons": 1200, "states": true, "thickness": 12, "hybrid": true}, "face": "(0 2 -2 1)", "cut": "2 of 2"}, "method": {"name": "a slab, for the crystal as relaxed in r²SCAN", "program": "dft"}, "notes": ["The remaining notes are on the crystal's structure and ground state.", "r²SCAN can choose the wrong magnetic order, or give one to a crystal that really has none."], "caution": "The crystal's structure or ground state is in some doubt; see the notes after the results.", "structure": {"cell": {"a": 9.666, "c": 13.062}, "sites": [["Sr", "9d", 0.6443, 0, 0], ["Sr", "9e", 0.3187, 0, 0.5], ["Rh", "3a", 0, 0, 0], ["Rh", "6c", 0, 0, 0.2083], ["Rh", "6c", 0, 0, 0.4029], ["O", "9e", 0.8361, 0, 0.5], ["O", "18f", 0.0177, 0.1744, 0.6917], ["O", "18f", 0.043, 0.872, 0.1073]], "relaxed_in": "r²SCAN", "starting_structure": "a calculated one from the Materials Project"}, "ground_state": {"method": "r²SCAN", "program": "dft", "energy_above_hull_meV_per_atom": 0, "magnetic_order": "antiferromagnetic"}, "notes_on_the_results": {"notes": ["The slab of (0 2 -2 1) gave no values. A run needed more time or memory than it was given.", "The remaining notes are on the crystal's structure and ground state.", "In its magnetic order, a distortion shifts atoms by up to 0.04 Å, which is averaged out in the structure that is given.", "Without a U, the gap in r²SCAN of a compound with moments on an open d shell can be several times too narrow.", "The ground state leaves out spin–orbit coupling, which is strong on Rh, and can change or remove the moments, and with them the order and any gap."]}, "run_times": {"this_calculation": ["The learned potential PET-OMat, first guess at the structure, which DFT may not use (52 atoms): 10 s on 4 vCPUs (Intel Xeon).", "The learned potential PET-OMat, screening and relaxations of candidate slabs, 7 runs: from 8 s (at most 96 atoms) to 5.2 min (at most 200 atoms, 8 faces) on 16 vCPUs, summing to 14 min.", "r²SCAN single point, 20 runs (spin-polarised): from 54 s (52 atoms, 9 k-points, cell with vacuum) to 32 min (104 atoms, 32 k-points, cell with vacuum) on 16 vCPUs (Intel Xeon), summing to 2.8 h.", "r²SCAN single point (52 atoms, 48 k-points, spin-polarised): 2.6 min on 4 vCPUs (Intel Xeon 6975P-C).", "r²SCAN single point, 5 runs (spin-polarised, cell with vacuum): from 11 min to 27 min (both of those: 156 atoms, 32 k-points) on 32 vCPUs, summing to 96 min.", "r²SCAN relaxation in a fixed cell, 7 runs (spin-polarised, cell with vacuum): from 4.2 min (52 atoms, 16 k-points, 8 steps) to 33 min (104 atoms, 18 k-points, 6 steps) on 16 vCPUs (Intel Xeon), summing to 1.7 h.", "r²SCAN relaxation in a fixed cell, 2 runs (18 k-points, spin-polarised, cell with vacuum): 24 min (104 atoms, 13 steps) and 43 min (156 atoms, 12 steps) on 32 vCPUs (Intel Xeon).", "r²SCAN single point with band energies, 4 runs (spin-polarised): from 20 s (52 atoms, 16 k-points, bands at 1 k-point) to 11 min (104 atoms, 16 k-points, bands at 20 k-points, cell with vacuum) on 16 vCPUs (Intel Xeon), summing to 23 min.", "r²SCAN single point with band energies (156 atoms, 32 k-points, bands at 17 k-points, spin-polarised, cell with vacuum): 31 min on 32 vCPUs (AMD EPYC).", "HSE06 single point with band energies (52 atoms, 8 k-points, bands at 1 k-point, spin-polarised): 97 s on 32 vCPUs (AMD EPYC).", "HSE06 single point, 2 runs (52 atoms, 9 k-points, spin-polarised, cell with vacuum): 6.6 to 6.7 min each on 16 vCPUs (Intel Xeon).", "HSE06 single point (104 atoms, 6 k-points, spin-polarised, cell with vacuum): 13 min on 32 vCPUs (AMD EPYC).", "r²SCAN single point, out of memory, 2 runs (260 atoms, 24 k-points, spin-polarised, cell with vacuum): 16 to 19 s each on 16 vCPUs (Intel Xeon).", "Together these used 197 vCPU-hours."]}}